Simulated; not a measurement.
{"formula": "K2LiScP2", "space_group": "Ibam", "property": "effective masses", "method": {"name": "r²SCAN+rVV10 without spin–orbit coupling or phonons, as the bare bands' conductivity masses, averaged over each edge's carriers at 300 K", "program": "The DFT code and BoltzTraP2 26.3.1", "known_error": "In our tests against HSE06 with spin–orbit coupling, r²SCAN's mean masses were 8% off for the electrons of 12 semiconductors and 13% off for the holes of nine, which were mostly too light."}, "notes": ["A carrier's mass is the harmonic mean over directions.", "The distance to the next band is the least at one k-point, among the states within 0.1 eV of the edge.", "Coordinates of k are in the reciprocal axes of the conventional cell.", "The remaining notes are on the crystal's structure and ground state.", "The gap in r²SCAN+rVV10 is typically 20 to 30% too narrow, by our tests."], "values": {"electron_mass_mₑ": 1.8, "electron_masses_by_direction_mₑ": {"along c": 0.93, "along a": 2.0, "along b": 12}, "electron_density_of_states_mass_mₑ": 3.5, "effective_density_of_conduction_states_at_300_K_per_cm3": 1.6e+20, "conduction_bottom_at": "near k = (0.57, 0, 0)", "distance_to_the_next_conduction_band_eV": 0.15, "hole_mass_mₑ": 0.87, "hole_masses_by_direction_mₑ": {"along a": 0.58, "along c": 0.59, "along b": 16}, "hole_density_of_states_mass_mₑ": 1.8, "effective_density_of_valence_states_at_300_K_per_cm3": 5.9e+19, "valence_top_at": "near k = (0.48, 0, 0)", "distance_to_the_next_valence_band_eV": 0.75}, "structure": {"cell": {"a": 6.419, "b": 14.464, "c": 6.493}, "sites": [["K", "8j", 0.2118, 0.1794, 0], ["Li", "4a", 0, 0, 0.25], ["Sc", "4b", 0.5, 0, 0.25], ["P", "8j", 0.2343, 0.4095, 0]], "relaxed_in": "r²SCAN+rVV10", "starting_structure": "a calculated one from the Open Quantum Materials Database"}, "ground_state": {"method": "r²SCAN+rVV10", "program": "dft", "energy_above_hull_meV_per_atom": 0, "magnetic_order": "none"}, "run_times": {"this_property": ["r²SCAN+rVV10 single point with band energies, 5 runs (12 atoms, 32 k-points): from 4 s (bands at 40 k-points) to 11 s (bands at 320 k-points) on 16 vCPUs (AMD EPYC), summing to 39 s.", "r²SCAN+rVV10 single point with band energies (12 atoms, 32 k-points, bands at 1 k-point): 9 s on 4 vCPUs (Intel Xeon).", "BoltzTraP2, band interpolation and Boltzmann transport (12 atoms, 4 bands, 448 irreducible k-points): 4 s on 4 vCPUs (AMD EPYC).", "Together these used 11 vCPU-minutes."]}}